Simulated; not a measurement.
{"formula": "K3PaSn2S6", "space_group": "C2/m", "property": "point defect", "of": {"defect": "Pa vacancy"}, "method": {"name": "HSE06 supercell at one k-point, with the atoms held where r²SCAN+rVV10 left them after a search in PBEsol, and corrected for its size", "program": "VASP 6.6.1, with our DFT code for the band gap and the permittivities, and pydefect 0.10.1 for the correction"}, "notes": ["Charges from +3 to −5 were calculated, in a supercell of 48 atoms whose images lie 11.2 Å apart. There, at one mean-value k-point, away from Γ, VASP relaxed 41 defect structures with PBEsol, and then, with r²SCAN+rVV10, the best at each charge that the defect held. A relaxation stops, often at its first step in the second functional, once it is predicted to gain under 4 meV more in the first or 8 meV in the second, and that gain is counted. One that runs out of steps may have up to 50 meV left. The size correction (after Kumagai and Oba) uses a static permittivity of 7 to 42 by axis.", "Only the nearest neighbours are listed, so longer bonds may be left out.", "The remaining notes are on the crystal's structure and ground state.", "Few compounds of Pa have been made, so a missing competing phase is likelier than usual.", "The gap in r²SCAN+rVV10 is typically 20 to 30% too narrow, by our tests.", "With spin–orbit coupling a gap in r²SCAN+rVV10 is usually too narrow, so it needn't be nearer the real one than the gap without."], "caution": "Some of these results are doubtful; see the notes after them.", "values": {"host_band_gap_eV": 2.06, "stable_charges": null, "transition_levels": [{"charges": "+3/+1", "above_valence_band_eV": null, "below_conduction_band_eV": null}, {"charges": "+1/-1", "above_valence_band_eV": null, "below_conduction_band_eV": null}, {"charges": "-1/-3", "above_valence_band_eV": null, "below_conduction_band_eV": null}, {"charges": "-3/-5", "above_valence_band_eV": null, "below_conduction_band_eV": null}]}, "structure": {"cell": {"a": 7.24, "b": 12.52, "c": 7.479, "beta": 108.74}, "sites": [["K", "2a", 0, 0, 0], ["K", "4g", 0, 0.3246, 0], ["Pa", "2d", 0, 0.5, 0.5], ["Sn", "4h", 0, 0.1653, 0.5], ["S", "4i", 0.2609, 0, 0.7071], ["S", "8j", 0.2228, 0.3454, 0.7049]], "relaxed_in": "r²SCAN+rVV10", "starting_structure": "a calculated one from the Alexandria database"}, "ground_state": {"method": "r²SCAN+rVV10", "program": "our DFT code", "energy_above_hull_meV_per_atom": 0, "magnetic_order": "none"}, "notes_on_the_results": {"notes": ["VASP then ran HSE06 on eight of the defect's structures and on the perfect cell, with the atoms held. Those are the states that were stable in r²SCAN or might become so, and the hybrid hasn't tested any other charge. The valence-band top is the perfect cell's highest level, moved by r²SCAN's step from its k-point to the true top, and the gap of 2.1 eV is HSE06's by our DFT code. These values leave out spin–orbit coupling, which narrows the ground state's gap by 0.16 eV.", "As the Fermi level rises through the gap, the defect's charge seems to go from +3 to +1, then −1, then −3, then −5. (+3/+1) isn't settled, and came out 0.32 eV above the valence-band top and 1.74 eV below the conduction-band bottom. It takes more than one electron at once, but there the charge +2 lies 0.09 eV higher, so near that a negative U isn't shown. (+1/−1) isn't settled, and came out 0.50 eV above the valence-band top and 1.56 eV below the conduction-band bottom. It takes more than one electron at once (negative U), and there the charge 0 lies 0.16 eV higher. (−1/−3) isn't settled, and came out 0.82 eV above the valence-band top and 1.24 eV below the conduction-band bottom. It takes more than one electron at once (negative U), and there the charge −2 lies 0.13 eV higher. (−3/−5) isn't settled: at a charge of −4, the search for a trapped hole found only one that has at most a quarter of its orbital on any one atom, and whose depth this method can't give. Such a carrier can still be a small polaron that one atom shares with its neighbours. By r²SCAN or r²SCAN+rVV10, with the self-interaction taken out, most that we examined had over two thirds of their orbital on seven atoms. The charge of −3 may not be stable at all, since the state at a charge of −4 may lie lower.", "Counting from the valence-band top, the study from r²SCAN+rVV10's energies, in the same gap, has (+3/+1) at 0.26 eV; (+1/−1) at 0.48 eV; (−1/−5) unsettled at 0.74 eV. Not all of that study's levels are settled.", "At a charge of −5, its 6 nearest S (at first 2.67 Å away) move about 0.3 Å outwards. At a charge of −3, its 6 nearest S (at first 2.67 Å away) move about 0.3 Å outwards. At a charge of −1, one S atom nearby moves 2.3 Å, into the empty site, and then has 2 S at 2.09 Å. At a charge of +1, one S atom nearby moves 2.5 Å, into the empty site, and then has 2 S at 2.09 Å. At a charge of +3, one S atom nearby moves 2.5 Å, into the empty site, and then has 2 S at 2.09 Å.", "At a charge of −3 a carrier has a wide orbital, which in so small a cell gains up to 0.10 eV too much by exchange with itself, so it may be bound that much less.", "At a charge of −3 or above, the vacancy's holes can bond the anions around it in many ways. So further starting structures brought those anions together, or moved one towards the empty site. The most promising new structures, if any, were also relaxed in r²SCAN+rVV10, and count where it finds them clearly lower. A still lower one isn't ruled out. Much of the conduction-band bottom lies on Pa, whose 5f levels r²SCAN+rVV10 misplaces, so the defect's levels are less sure than usual. At a charge of −5 the correction for the cell's size is 3.4 eV. It takes the charge as a point, and hasn't been tested here at so high a charge, so what rests on that state is less sure than usual.", "These further numbers aren't settled. By HSE06's own states, at +3, +2, +1, 0, −1, −2, −3 and −5, (−3/−5) lies 0.89 eV above the valence-band top. The energy of a hole in a wide orbital depends on the cell. At its one k-point, the perfect crystal's highest filled level lies 0.00 eV below the valence-band top, and the hole gains up to 0.10 eV by exchange with itself."], "on_the_method": {"known_error": "This sort of defect wasn't checked systematically, but donors' levels deeper than 0.1 eV were 0.3 eV from measured ones on average, and anion vacancies' 0.5 eV."}}, "run_times": {"this_property": ["Our DFT code, r²SCAN single point, 2 runs (12 atoms): 7 s (30 k-points) and 18 s (5×5×5 k-mesh) on 4 vCPUs (AMD EPYC).", "Our DFT code, r²SCAN single point with band energies, 2 runs (12 atoms, 30 k-points): 7 s (bands at 56 k-points) and 9 s (bands at 77 k-points) on 16 vCPUs (AMD EPYC).", "Our DFT code, r²SCAN single point with band energies (12 atoms, 63 k-points, bands at 4 k-points): 15 s on 4 vCPUs (AMD EPYC).", "Our DFT code, HSE06 single point with band energies (12 atoms, 60 k-points, bands at 4 k-points): 3.3 min on 16 vCPUs (Intel Xeon).", "Our DFT code, r²SCAN DFPT Γ-point phonons, permittivity and Born charges with their ground state (12 atoms, 84 k-points, 128-point k-mesh for the field's response in a reduced basis, 1,152-point k-mesh for the sum of the electric susceptibility): 14 min on 16 vCPUs (AMD EPYC).", "pydefect, finite-size charge corrections, 68 runs: 2 to 5 s each on 4 vCPUs, summing to 2.7 min.", "Its runs, timed or not, include those on the perfect crystal, and the semilocal search for the defect's structures."]}}